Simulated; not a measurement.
{"formula": "CaSc2Ru", "space_group": "P4/mmm", "property": "Mössbauer parameters", "of": {"nucleus": "99Ru"}, "method": {"name": "r²SCAN", "program": "dft", "known_error": "In our tests its isomer shifts missed 11 measured ones by 0.06 mm/s on average, of a range of 1.9."}, "notes": ["The parameters are for atoms at rest. Velocities are for the γ ray of 89.4 keV. The coupling is eQVzz, for the excited level's tabulated quadrupole moment Q of +231 mb (Stone, IAEA, INDC(NDS)-0833, 2021).", "The isomer shift is against Ru metal, from the density at the nucleus by a straight line that is fitted to the measured shifts of 11 sites. Four of those are complex ions, which we calculated in salts of our own choice. We haven't compared this nucleus's calculated couplings with measured ones."], "structure": {"cell": {"a": 3.265, "c": 9.037}, "sites": [["Ca", "1a", 0, 0, 0], ["Sc", "2h", 0.5, 0.5, 0.3331], ["Ru", "1b", 0, 0, 0.5]], "relaxed_in": "r²SCAN", "starting_structure": "a calculated one from the Alexandria database"}, "values": {"sites": {"Ru": {"isomer_shift_mm_per_s": 0.03, "quadrupole_coupling_mm_per_s": 0.41, "Vzz_1e21_V_per_m2": 5.28, "asymmetry": 0, "Vzz_axis": "along c"}}}, "ground_state": {"method": "r²SCAN", "program": "dft", "energy_above_hull_meV_per_atom": 84, "magnetic_order": "none"}, "notes_on_the_results": {"notes": ["By Löwdin's projections, Ru's d orbitals hold 7.58 electrons, and dxy + dx²−y² − (dxz + dyz)/2 − dz² is −0.13, with z along the axis of Vzz. These counts move charge from anions to cations, so they compare only between sites with like neighbours, and to about 0.03 electron. A positive imbalance makes Vzz more positive, but uneven p orbitals, which aren't counted, often outweigh it."]}, "run_times": {"this_property": ["r²SCAN single point with electric field gradients (4 atoms, 10,368 k-points): 20 s on 16 vCPUs (Intel Xeon).", "r²SCAN single point with electric field gradients (4 atoms, 4,056 k-points): 12 s on 4 vCPUs (AMD EPYC).", "r²SCAN single point (4 atoms, 2,250 k-points): 11 s on 4 vCPUs (AMD EPYC).", "Together these used 6.9 vCPU-minutes."]}}